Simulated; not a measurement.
{"formula": "BaAl4Sb2O12", "space_group": "I4/m", "property": "electric field gradients and quadrupole couplings", "method": {"name": "r²SCAN", "program": "dft", "known_error": "In our tests on 74 crystals, 83 quadrupole couplings of various elements lay typically 10% from the measured ones, and within 25% four times in five, though small ones can be far off."}, "notes": ["The gradients are for atoms at rest. Vzz is the tensor's principal value of largest size. A coupling is the size of eQVzz/h, for the isotope's tabulated quadrupole moment Q (Stone, IAEA, INDC(NDS)-0833, 2021). A site's number counts its element's sites in the structure's order.", "Spin–orbit coupling is left out, which can move the gradients at and beside Sb. In our tests it moved some heavy elements' by next to nothing, and Bi's in Bi₂Se₃ by over half.", "The remaining notes are on the crystal's structure and ground state.", "The gap in r²SCAN is typically 20 to 30% too narrow, by our tests."], "caution": "Some of these results are doubtful; see the notes after them.", "values": {"sites": {"Ba": {"Vzz_1e21_V_per_m2": 15.9, "asymmetry": 0.0, "isotope": "137Ba", "quadrupole_coupling_size_MHz": 90.9, "highest_NQR_line_MHz": 45.5}, "Al": {"Vzz_1e21_V_per_m2": 0.76, "asymmetry": 0.22, "isotope": "27Al", "quadrupole_coupling_size_MHz": 2.7, "highest_NQR_line_MHz": 0.801}, "Sb": {"Vzz_1e21_V_per_m2": 4.42, "asymmetry": 0.62, "Vzz_axis": "at right angles to c", "isotope": "121Sb", "quadrupole_coupling_size_MHz": 58.0, "highest_NQR_line_MHz": 16.3}, "O1": {"Vzz_1e21_V_per_m2": 4.71, "asymmetry": 0.37, "isotope": "17O", "quadrupole_coupling_size_MHz": 2.92, "highest_NQR_line_MHz": 0.853}, "O2": {"Vzz_1e21_V_per_m2": 8.52, "asymmetry": 0.89, "isotope": "17O", "quadrupole_coupling_size_MHz": 5.27, "highest_NQR_line_MHz": 1.42}, "O3": {"Vzz_1e21_V_per_m2": -7.99, "asymmetry": 0.97, "isotope": "17O", "quadrupole_coupling_size_MHz": 4.94, "highest_NQR_line_MHz": 1.32}, "O4": {"Vzz_1e21_V_per_m2": 6.08, "asymmetry": 0.51, "isotope": "17O", "quadrupole_coupling_size_MHz": 3.76, "highest_NQR_line_MHz": 1.08}}}, "structure": {"cell": {"a": 9.88, "c": 8.784}, "sites": [["Ba", "4e", 0, 0, 0.2153], ["Al", "16i", 0.1499, 0.3341, 0.1654], ["Sb", "8h", 0.1628, 0.6495, 0], ["O", "8h", 0.1495, 0.1997, 0], ["O", "8h", 0.1582, 0.4525, 0], ["O", "16i", 0.0382, 0.6688, 0.1743], ["O", "16i", 0.1564, 0.2024, 0.3315]], "relaxed_in": "r²SCAN", "starting_structure": "a calculated one from the Materials Project"}, "ground_state": {"method": "r²SCAN", "program": "dft", "energy_above_hull_meV_per_atom": 0, "magnetic_order": "none"}, "notes_on_the_results": {"notes": ["By Löwdin's projections, Sb's p orbital along the axis of Vzz holds 0.58 electrons, and the two across it 0.58 each on average. These counts move charge from anions to cations, so they compare only between sites with like neighbours, and to about 0.03 electron. In our tests an imbalance of under 0.2 electron followed the gradient poorly.", "Where the asymmetry is near 1, Vzz's sign and axis say little."]}, "run_times": {"this_property": ["r²SCAN single point with electric field gradients (38 atoms, 96 k-points): 9 s on 16 vCPUs (AMD EPYC).", "r²SCAN single point (38 atoms, 96 k-points): 15 s on 16 vCPUs (AMD EPYC).", "Together these used 6.4 vCPU-minutes."]}}